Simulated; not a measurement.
{"molecule": "TaCl3(NEtMe)", "what": "How trichloro(ethylmethylamido)tantalum ionises, takes up an electron and breaks into ions, in the gas", "formula": "C3H8Cl3NTa", "ligands": {"NEtMe": "ethylmethylamido"}, "about": "Each species is calculated as one molecule in vacuum, in its lowest form found. Molecules are chosen to fill series, and some have never been made.", "series": ["The ions of MCl3(NEtMe), in the gas", "The ions of TaCl3X, in the gas", "The ions of TaClₙ(NEtMe), in the gas", "Ions by the loss of Cl from MCl3(NEtMe), in the gas", "Ions by the loss of Cl from TaCl3X, in the gas", "Ions by the loss of NEtMe from MCl3(NEtMe), in the gas", "Ions by the loss of X from TaCl3X, in the gas", "Ions by the loss of NEtMe from TaClₙ(NEtMe), in the gas"], "method": {"program": "PySCF 2.15.1, with density fitting. Our own code converges most of its orbitals, by direct minimisation, moves the atoms, and does some of its sums in a faster order.", "structures": "Relaxed in ωB97X-D3(BJ) and def2-TZVP (def2-SVP on C and H past 12 atoms), with core potentials beyond Kr, and with diffuse s and p functions for an anion. Differences of its forces gave the harmonic vibrations. Hirshfeld's charges and spins rest on spherical, spin-restricted Hartree–Fock atoms in their ground configurations, with fractional fillings.", "search": "A neutral's shapes, conformers and spins were searched with the learned potential OrbMol-v2, and then with DFT. Each ion was relaxed in its likely spins, first in def2-SVP, from the neutral's structure, from forms that the potential proposed and, with up to 8 atoms, from stretched and bent ones. It's the lowest form that any start reached, even if its bonds changed. Other isomers weren't searched for, and may lie lower.", "energies": "Differences of single points on those structures, with all electrons and scalar relativity (X2C), in x2c-TZVPPall with diffuse s, p and d functions (on H, x2c-TZVPall with a diffuse s). Each electronic state is the lowest found in ωB97X-D3(BJ), and the other methods start from it. Open shells are unrestricted, and so is a singlet where that was found to lower it. The main method is ωB97M-V, whose VV10 term is added after convergence, and B2GP-PLYP is a double hybrid. Each species has the spin that is lowest in ωB97M-V, unless all three other functionals put another lower. PBE0, and r²SCAN more so, tend to spread a hole or an extra electron too widely, which makes such ions too stable. An anion counts only if it holds its electron, in ωB97M-V and at its own structure, since the energy of one that doesn't depends on the basis.", "shared_terms": "Every method's value includes the same spin–orbit shift, from two-component X2C with Boettger's screening, in a split-valence basis, with 30% exact and 70% non-collinear Slater exchange, whose spin part is scaled where a transition metal's spin would otherwise change. In tests that scaling itself lowered a state by up to 0.14 eV (2% of an ionisation energy), and which states had it isn't recorded. The shift can also miss much of a degenerate level's lowering, which matters most in small radicals of heavy metals. Adiabatic values and thresholds are for 0 K, with the same unscaled zero-point energies. Vertical ones have none. An affinity is positive where the anion lies below the neutral.", "neutrals_whose_search_was_refined_in_PBE0-D3(BJ)_in_dft": ["TaCl3(NEtMe)", "TaCl3", "NEtMe"]}, "checks_against_measurements": ["On 24 measured vertical ionisation energies of transition metals' compounds (d⁰ and d¹⁰ halides and oxides, metallocenes and two carbonyls), ωB97M-V is off by a mean of 0.22 eV (2.3%), which passes the limit of 5% that was set beforehand, as do its trends. It had no case like this one, so this counts as unchecked.", "On 23 measured adiabatic ionisation energies of transition metals' compounds (small oxides, carbonyls, Cp compounds and three monofluorides), ωB97M-V is off by a mean of 0.22 eV (2.9%), which passes the limit of 5% that was set beforehand, as do its trends. It had no case like this one, so this counts as unchecked.", "On 36 measured adiabatic electron affinities of transition metals' compounds (mostly oxides and carbonyls, with only two halides), ωB97M-V is off by a mean of 0.20 eV (9.8%), which passes the limit of 12% that was set beforehand, as do its trends. It had no case like this one, so this counts as unchecked.", "On 14 measured vertical detachment energies (two thirds of them of metal halides' closed-shell anions), ωB97M-V is off by a mean of 0.13 eV (2.7%), but that is too few to judge. It gave no value for 1 more. Its mean signed error is -2.0%, and its largest is 0.22 eV. Its differences between related molecules are 17% off, and 5 of the 5 that are clearly not zero have the right sign. The other methods' mean errors are PBE0-D3(BJ) 11.1% on 14, r²SCAN-D4 15.0% on 14, B2GP-PLYP-D3(BJ) 5.4% on 14, CCSD(T) 1.2% on 14.", "On 16 measured thresholds of dissociative ionisation (of halomethanes, three hydrides and three carbonyls), ωB97M-V is off by a mean of 0.25 eV (2.1%), which passes the limit of 3% that was set beforehand, as do its trends. It had no case like this one, so this counts as unchecked.", "Vertical affinities and the other thresholds have no check of their own."], "check_of_the_search": "120 of these molecules, of up to 25 atoms, were drawn at random and calculated again from other starts, with twice the search. Of 63 main-group ones, 59 kept their ionisation energies and adiabatic affinity within 0.05 eV (about 0.5% of an ionisation energy), and in 1 a value changed by over 0.2 eV or only one search found the ion. Of 57 with a transition metal, 54 kept their ionisation energies and adiabatic affinity within 0.05 eV (about 0.5% of an ionisation energy), and in none a value changed by over 0.2 eV or only one search found the ion.", "check_in_a_second_code": "Psi4 1.11 repeated ωB97M-V's single points for 56 small molecules drawn at random, from its own first guess and with no search for the electronic state. Of 99 adiabatic ionisation energies and affinities, 88 agree within 0.02 eV (about 0.2% of an ionisation energy, or 1% of an affinity), and 9 differ by over 0.1 eV. In 8 of those Psi4's total energies are the higher, as they would be if it stopped in a higher state. The median difference is 0.3 meV. ", "doubts": ["Some of these results are doubtful; see the notes after them."], "ionisation": {"vertical_ionisation_energy": {"eV": {"ωB97M-V": 6.97, "PBE0-D3(BJ)": 6.85, "r²SCAN-D4": 6.73, "B2GP-PLYP-D3(BJ)": 6.69}, "agreement": "They agree on its sign, and span 0.28 eV (4% of ωB97M-V's).", "of_which_eV": {"spin–orbit": 0.03}}, "adiabatic_ionisation_energy": {"eV": {"ωB97M-V": 6.44, "PBE0-D3(BJ)": 6.33, "r²SCAN-D4": 6.24, "B2GP-PLYP-D3(BJ)": 6.21}, "agreement": "They agree on its sign, and span 0.23 eV (4% of ωB97M-V's).", "of_which_eV": {"zero-point": 0.02, "spin–orbit": 0.01}}, "the_ion's_relaxation_from_the_neutral's_structure_in_ωB97M-V_eV": -0.54, "the_orbital_that_is_emptied_in_ωB97M-V": {"percent_on": {"Ta 5d": 71, "Cl 3p": 17, "Ta 6s": 4, "beyond the free atoms' filled and partly filled shells": 5}, "rms_radius_Å": 1.6, "without_that_electron_it_is_a": "singlet"}}, "attachment": {"vertical_electron_affinity": {"eV": {"ωB97M-V": 0.65, "PBE0-D3(BJ)": 0.59, "r²SCAN-D4": 0.51, "B2GP-PLYP-D3(BJ)": 0.46}, "agreement": "They agree on its sign, and span 0.19 eV (29% of ωB97M-V's).", "of_which_eV": {"spin–orbit": 0.03}}, "adiabatic_electron_affinity": {"eV": {"ωB97M-V": 1.13, "PBE0-D3(BJ)": 0.98, "r²SCAN-D4": 0.99, "B2GP-PLYP-D3(BJ)": 0.97}, "agreement": "They agree on its sign, and span 0.16 eV (14% of ωB97M-V's).", "of_which_eV": {"zero-point": 0.05, "spin–orbit": 0.06}}, "anion's_vertical_detachment_energy": {"eV": {"ωB97M-V": 1.74, "PBE0-D3(BJ)": 1.57, "r²SCAN-D4": 1.52, "B2GP-PLYP-D3(BJ)": 1.55}, "agreement": "They agree on its sign, and span 0.22 eV (13% of ωB97M-V's).", "of_which_eV": {"spin–orbit": 0.08}}, "the_ion's_relaxation_from_the_neutral's_structure_in_ωB97M-V_eV": -0.4, "the_extra_electron's_orbital_in_the_relaxed_anion_in_ωB97M-V": {"percent_on": {"Ta 5d": 73, "Ta 6s": 17, "Cl 3p": 5}, "rms_radius_Å": 1.7, "note": "One of the two states is a broken-symmetry singlet, which can make this orbital too local.", "without_that_electron_it_is_a": "doublet"}}, "breaking": {"a_threshold_is": "The least energy that an electron has to bring, for two parts at rest in their lowest forms. An ion can appear later than that, since no barrier or rate of breaking is calculated, and attachment happens only at the molecule's resonances, which aren't calculated either. A negative threshold means that the step gives out energy. To break a bond into neutrals or an ion pair, an electron usually has to excite the molecule first, which can take several eV more than the energy given. Only the breaks that are listed were calculated, and another, such as one within a ligand or the loss of H2 or HX, may need less.", "breaks": [{"parts": [{"species": "TaCl2(NEtMe)", "name": "dichloro(ethylmethylamido)tantalum", "spins": {"TaCl2(NEtMe)": "singlet", "TaCl2(NEtMe)⁺": "doublet", "TaCl2(NEtMe)⁻": "doublet"}, "in_ωB97M-V_eV": {"adiabatic ionisation energy": 6.52, "adiabatic electron affinity": 0.81}}, {"species": "Cl", "name": "chlorine atom", "spins": {"Cl": "doublet", "Cl⁺": "triplet", "Cl⁻": "singlet"}, "in_ωB97M-V_eV": {"adiabatic ionisation energy": 12.99, "adiabatic electron affinity": 3.59}}], "thresholds": [{"bond dissociation energy at 0 K": "TaCl3(NEtMe) → TaCl2(NEtMe) + Cl", "eV": {"ωB97M-V": 4.61, "PBE0-D3(BJ)": 4.71, "r²SCAN-D4": 4.72, "B2GP-PLYP-D3(BJ)": 4.71}, "agreement": "They agree on its sign, and span 0.11 eV (2% of ωB97M-V's).", "of_which_eV": {"zero-point": -0.04, "spin–orbit": -0.13}}, {"dissociative ionisation": "e⁻ + TaCl3(NEtMe) → TaCl2(NEtMe)⁺ + Cl + 2 e⁻", "eV": {"ωB97M-V": 11.12, "PBE0-D3(BJ)": 11.05, "r²SCAN-D4": 11.04, "B2GP-PLYP-D3(BJ)": 11.02}, "agreement": "They agree on its sign, and span 0.10 eV (1% of ωB97M-V's).", "of_which_eV": {"zero-point": -0.02, "spin–orbit": -0.02}, "dissociation_energy_of_TaCl3(NEtMe)⁺_into_these_in_ωB97M-V_eV": 4.68}, {"dissociative ionisation": "e⁻ + TaCl3(NEtMe) → TaCl2(NEtMe) + Cl⁺ + 2 e⁻", "eV": {"ωB97M-V": 17.59, "PBE0-D3(BJ)": 17.69, "r²SCAN-D4": 17.75, "B2GP-PLYP-D3(BJ)": 17.59}, "agreement": "They agree on its sign, and span 0.16 eV (1% of ωB97M-V's).", "of_which_eV": {"zero-point": -0.04, "spin–orbit": -0.1}, "dissociation_energy_of_TaCl3(NEtMe)⁺_into_these_in_ωB97M-V_eV": 11.15}, {"dissociative attachment": "e⁻ + TaCl3(NEtMe) → TaCl2(NEtMe)⁻ + Cl", "eV": {"ωB97M-V": 3.8, "PBE0-D3(BJ)": 3.93, "r²SCAN-D4": 4.0, "B2GP-PLYP-D3(BJ)": 3.85}, "agreement": "They agree on its sign, and span 0.20 eV (5% of ωB97M-V's).", "of_which_eV": {"zero-point": -0.09, "spin–orbit": -0.07}, "dissociation_energy_of_TaCl3(NEtMe)⁻_into_these_in_ωB97M-V_eV": 4.92}, {"dissociative attachment": "e⁻ + TaCl3(NEtMe) → TaCl2(NEtMe) + Cl⁻", "eV": {"ωB97M-V": 1.02, "PBE0-D3(BJ)": 1.19, "r²SCAN-D4": 1.15, "B2GP-PLYP-D3(BJ)": 1.2}, "agreement": "They agree on its sign, and span 0.18 eV (18% of ωB97M-V's).", "of_which_eV": {"zero-point": -0.04, "spin–orbit": -0.09}, "dissociation_energy_of_TaCl3(NEtMe)⁻_into_these_in_ωB97M-V_eV": 2.15}, {"ion pair": "e⁻ + TaCl3(NEtMe) → TaCl2(NEtMe)⁺ + Cl⁻ + e⁻", "eV": {"ωB97M-V": 7.54, "PBE0-D3(BJ)": 7.53, "r²SCAN-D4": 7.47, "B2GP-PLYP-D3(BJ)": 7.51}, "agreement": "They agree on its sign, and span 0.07 eV (1% of ωB97M-V's).", "of_which_eV": {"zero-point": -0.02, "spin–orbit": 0.02}}]}, {"parts": [{"species": "TaCl3", "name": "tantalum trichloride", "spins": {"TaCl3": "singlet", "TaCl3⁺": "doublet", "TaCl3⁻": "quartet"}, "in_ωB97M-V_eV": {"adiabatic ionisation energy": 7.69, "adiabatic electron affinity": 1.27}}, {"species": "NEtMe", "name": "ethylmethylaminyl radical", "spins": {"NEtMe": "doublet", "NEtMe⁺": "singlet", "NEtMe⁻": "singlet"}, "in_ωB97M-V_eV": {"adiabatic ionisation energy, to NEtMe⁺ (rearranged)": 5.19, "adiabatic electron affinity": 0.57}, "notes": ["NEtMe⁺ has 1 stretched or broken C–H bond (1.97 Å) and 1 new N–H contact at a bonding distance (1.02 Å).", "In the search's def2-SVP, the lowest form with the neutral's bonds is a triplet 3.6 eV higher, which may not be a minimum."]}], "thresholds": [{"bond dissociation energy at 0 K": "TaCl3(NEtMe) → TaCl3 + NEtMe", "eV": {"ωB97M-V": 3.73, "PBE0-D3(BJ)": 3.82, "r²SCAN-D4": 3.71, "B2GP-PLYP-D3(BJ)": 3.99}, "agreement": "They agree on its sign, and span 0.28 eV (8% of ωB97M-V's).", "of_which_eV": {"zero-point": -0.14, "spin–orbit": -0.11}}, {"dissociative ionisation": "e⁻ + TaCl3(NEtMe) → TaCl3⁺ + NEtMe + 2 e⁻", "eV": {"ωB97M-V": 11.42, "PBE0-D3(BJ)": 11.34, "r²SCAN-D4": 11.19, "B2GP-PLYP-D3(BJ)": 11.5}, "agreement": "They agree on its sign, and span 0.31 eV (3% of ωB97M-V's).", "of_which_eV": {"zero-point": -0.12, "spin–orbit": 0.05}, "dissociation_energy_of_TaCl3(NEtMe)⁺_into_these_in_ωB97M-V_eV": 4.98}, {"dissociative ionisation": "e⁻ + TaCl3(NEtMe) → TaCl3 + NEtMe⁺ (rearranged) + 2 e⁻", "eV": {"ωB97M-V": 8.92, "PBE0-D3(BJ)": 9.1, "r²SCAN-D4": 9.07, "B2GP-PLYP-D3(BJ)": 9.17}, "agreement": "They agree on its sign, and span 0.25 eV (3% of ωB97M-V's).", "of_which_eV": {"zero-point": -0.01, "spin–orbit": -0.11}, "dissociation_energy_of_TaCl3(NEtMe)⁺_into_these_in_ωB97M-V_eV": 2.48}, {"dissociative attachment": "e⁻ + TaCl3(NEtMe) → TaCl3⁻ + NEtMe", "eV": {"ωB97M-V": 2.46, "PBE0-D3(BJ)": 2.41, "r²SCAN-D4": 2.42, "B2GP-PLYP-D3(BJ)": 2.75}, "agreement": "They agree on its sign, and span 0.34 eV (14% of ωB97M-V's).", "of_which_eV": {"zero-point": -0.16, "spin–orbit": 0.06}, "dissociation_energy_of_TaCl3(NEtMe)⁻_into_these_in_ωB97M-V_eV": 3.59}, {"dissociative attachment": "e⁻ + TaCl3(NEtMe) → TaCl3 + NEtMe⁻", "eV": {"ωB97M-V": 3.16, "PBE0-D3(BJ)": 3.33, "r²SCAN-D4": 3.2, "B2GP-PLYP-D3(BJ)": 3.42}, "agreement": "They agree on its sign, and span 0.26 eV (8% of ωB97M-V's).", "of_which_eV": {"zero-point": -0.22, "spin–orbit": -0.11}, "dissociation_energy_of_TaCl3(NEtMe)⁻_into_these_in_ωB97M-V_eV": 4.29}, {"ion pair": "e⁻ + TaCl3(NEtMe) → TaCl3⁻ + NEtMe⁺ (rearranged) + e⁻", "eV": {"ωB97M-V": 7.65, "PBE0-D3(BJ)": 7.69, "r²SCAN-D4": 7.79, "B2GP-PLYP-D3(BJ)": 7.93}, "agreement": "They agree on its sign, and span 0.28 eV (4% of ωB97M-V's).", "of_which_eV": {"zero-point": -0.03, "spin–orbit": 0.06}}]}], "notes": ["In ωB97M-V the lowest dissociative ionisation here is e⁻ + TaCl3(NEtMe) → TaCl3 + NEtMe⁺ (rearranged) + 2 e⁻, at 8.92 eV. It's the lowest in the other methods too.", "Of the thresholds given, the lowest whose ion keeps its own bonds is e⁻ + TaCl3(NEtMe) → TaCl2(NEtMe)⁺ + Cl + 2 e⁻, at 11.12 eV.", "In ωB97M-V the lowest dissociative attachment here is e⁻ + TaCl3(NEtMe) → TaCl2(NEtMe) + Cl⁻, at 1.02 eV. It's the lowest in the other methods too."]}, "structures": [{"species": "TaCl3(NEtMe)", "spin": "doublet", "⟨S²⟩_in_ωB97M-V": 0.75, "in_ωB97X-D3(BJ)": {"parts": [{"part": "Ta", "count": 1, "Hirshfeld_charge_e": 0.53, "Hirshfeld_spin": 0.8}, {"part": "Cl", "count": 1, "distances_Å": {"Ta–Cl": 2.297}, "Hirshfeld_charge_e": -0.17, "Hirshfeld_spin": 0.06}, {"part": "Cl", "count": 2, "distances_Å": {"Ta–Cl": 2.314}, "Hirshfeld_charge_e": -0.2, "Hirshfeld_spin": 0.05}, {"part": "NEtMe", "count": 1, "distances_Å": {"Ta–N": 1.921}, "Hirshfeld_charge_e": 0.04, "Hirshfeld_spin": 0.05}], "angles_degrees": {"Cl–Ta–Cl": [103, 126], "Cl–Ta–N": [102, 123]}, "zero_point_energy_eV": 3.129, "atoms_Å": "Ta 0.000 0.000 0.000; Cl -0.765 -1.127 1.849; Cl -1.734 -0.220 -1.515; Cl 0.788 1.991 0.875; C 2.152 -2.641 0.204; C 2.444 -1.712 -0.963; N 1.509 -0.601 -1.026; C 1.731 0.336 -2.123; H 2.220 -2.107 1.165; H 1.143 -3.074 0.128; H 2.878 -3.468 0.222; H 3.470 -1.307 -0.883; H 2.396 -2.269 -1.917; H 2.721 0.816 -2.045; H 1.631 -0.163 -3.102; H 0.978 1.148 -2.098"}}, {"species": "TaCl3(NEtMe)⁺", "spin": "singlet", "spins_relaxed": ["singlet", "triplet"], "starts_relaxed": {"by the learned potential": 28, "by DFT": 4}, "in_ωB97X-D3(BJ)": {"parts": [{"part": "Ta", "count": 1, "Hirshfeld_charge_e": 0.74}, {"part": "Cl", "count": 2, "distances_Å": {"Ta–Cl": 2.241}, "Hirshfeld_charge_e": -0.02}, {"part": "Cl", "count": 1, "distances_Å": {"Ta–Cl": 2.219}, "Hirshfeld_charge_e": 0.02}, {"part": "NEtMe", "count": 1, "distances_Å": {"Ta–N": 1.872}, "Hirshfeld_charge_e": 0.28}], "angles_degrees": {"Cl–Ta–Cl": [111], "Cl–Ta–N": [107, 108]}, "zero_point_energy_eV": 3.151, "atoms_Å": "Ta 0.000 0.000 0.000; Cl -0.596 1.895 1.038; Cl -1.003 -0.166 -1.972; Cl 2.227 -0.135 -0.214; C 1.070 -2.482 2.617; C 0.136 -1.318 2.329; N -0.585 -1.445 1.036; C -1.524 -2.557 0.888; H 1.625 -2.286 3.546; H 1.797 -2.618 1.802; H 0.510 -3.418 2.755; H 0.725 -0.373 2.307; H -0.617 -1.163 3.119; H -2.055 -2.469 -0.068; H -0.982 -3.514 0.909; H -2.253 -2.531 1.712"}}, {"species": "TaCl3(NEtMe)⁻", "spin": "singlet", "⟨S²⟩_in_ωB97M-V": 0.37, "spins_relaxed": ["singlet", "triplet"], "electronic_energies_of_other_low_spins_over_this_one_eV": {"triplet": {"ωB97M-V": 0.02, "PBE0-D3(BJ)": -0.01, "r²SCAN-D4": 0.08, "B2GP-PLYP-D3(BJ)": 0.08}}, "starts_relaxed": {"by the learned potential": 48, "by DFT": 6}, "in_ωB97X-D3(BJ)": {"parts": [{"part": "Ta", "count": 1, "Hirshfeld_charge_e": 0.23, "Hirshfeld_spin": 0.0}, {"part": "Cl", "count": 1, "distances_Å": {"Ta–Cl": 2.375}, "Hirshfeld_charge_e": -0.33, "Hirshfeld_spin": 0.0}, {"part": "Cl", "count": 1, "distances_Å": {"Ta–Cl": 2.398}, "Hirshfeld_charge_e": -0.33, "Hirshfeld_spin": 0.03}, {"part": "Cl", "count": 1, "distances_Å": {"Ta–Cl": 2.398}, "Hirshfeld_charge_e": -0.33, "Hirshfeld_spin": -0.02}, {"part": "NEtMe", "count": 1, "distances_Å": {"Ta–N": 1.96}, "Hirshfeld_charge_e": -0.24, "Hirshfeld_spin": 0.0}], "angles_degrees": {"Cl–Ta–Cl": [92, 93, 157], "Cl–Ta–N": [94, 95, 143]}, "zero_point_energy_eV": 3.082, "atoms_Å": "Ta 0.000 0.000 0.000; Cl -1.424 -0.372 1.864; Cl -1.605 -0.900 -1.538; Cl 1.242 1.701 1.146; C 2.255 -2.780 0.147; C 2.494 -1.795 -0.988; N 1.550 -0.713 -0.964; C 1.682 0.268 -2.017; H 2.335 -2.274 1.121; H 1.241 -3.203 0.082; H 2.990 -3.602 0.108; H 3.529 -1.394 -0.924; H 2.432 -2.326 -1.963; H 2.642 0.817 -1.974; H 1.535 -0.164 -3.026; H 0.881 1.046 -1.900"}}], "notes_on_the_results": {"doubts": ["The triplet of TaCl3(NEtMe)⁻ lies too close to its singlet to be sure of its spin.", "In ωB97M-V, TaCl3(NEtMe)⁻ is a mixture of spins (⟨S²⟩ is 0.37, against 0.00 for a pure singlet), and no energy is corrected for that.", "The methods disagree on the spin of TaCl2(NEtMe): the triplet is lower in PBE0-D3(BJ), by up to 0.05 eV. The relaxed TaCl2(NEtMe) is taken as the singlet in every method.", "In ωB97M-V, TaCl2(NEtMe) is a mixture of spins (⟨S²⟩ is 0.39, against 0.00 for a pure singlet), and no energy is corrected for that.", "The methods disagree on the spin of TaCl2(NEtMe)⁻: the quartet is lower in PBE0-D3(BJ) and r²SCAN-D4, by up to 0.08 eV. The relaxed TaCl2(NEtMe)⁻ is taken as the doublet in every method.", "The methods disagree on the spin of TaCl3: the triplet is lower in PBE0-D3(BJ), by up to 0.03 eV. The relaxed TaCl3 is taken as the singlet in every method.", "In ωB97M-V, TaCl3 is a mixture of spins (⟨S²⟩ is 0.43, against 0.00 for a pure singlet), and no energy is corrected for that.", "The doublet of TaCl3⁻ lies too close to its quartet to be sure of its spin."]}, "run_times": ["ωB97X-D3(BJ) relaxations of a neutral species, with its vibrations, and its single points in four functionals and with spin–orbit coupling, and its ions at that structure, its Hartree–Fock orbitals and its dipole in small fields, in PySCF, 2 runs (15 to 16 atoms): 2,602 to 2,970 s each on 8 vCPUs (AMD EPYC).", "search over the ions' shapes, conformers and spins, with the learned potential OrbMol-v2, 4 runs (4 to 16 atoms): 21 to 121 s each on 4 vCPUs (AMD EPYC).", "ωB97X-D3(BJ) relaxations of a cation, with its vibrations, and its single points in four functionals and with spin–orbit coupling, in PySCF, 2 runs (15 to 16 atoms): 1,433 to 1,513 s each on 8 vCPUs (AMD EPYC).", "ωB97X-D3(BJ) relaxations of an anion, with its vibrations, and its single points in four functionals and with spin–orbit coupling, in PySCF, 2 runs (15 to 16 atoms): 3,989 to 4,491 s each on 8 vCPUs (AMD EPYC).", "search over shapes, conformers and spins, with the learned potential OrbMol-v2 (15 atoms): 50 s on 4 vCPUs (Intel Xeon).", "ωB97X-D3(BJ) relaxations of a neutral species, with its vibrations, and its single points in four functionals and with spin–orbit coupling, and its ions at that structure, its Hartree–Fock orbitals and its dipole in small fields, in PySCF, 3 runs (1 to 12 atoms): 20 to 1,350 s each on 4 vCPUs (AMD EPYC).", "ωB97X-D3(BJ) relaxations of a cation, with its vibrations, and its single points in four functionals and with spin–orbit coupling, in PySCF, 3 runs (1 to 12 atoms): 14 to 685 s each on 4 vCPUs (AMD EPYC, Intel Xeon).", "ωB97X-D3(BJ) relaxations of an anion, with its vibrations, and its single points in four functionals and with spin–orbit coupling, in PySCF, 3 runs (1 to 12 atoms): 13 to 2,117 s each on 4 vCPUs (AMD EPYC, Intel Xeon).", "a repeat of two charges' ωB97M-V single points, for the orbital between them, in PySCF (16 atoms): 353 s on 8 vCPUs (AMD EPYC)."]}